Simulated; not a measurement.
{"stack_from_the_bottom_up": "Si-terminated NiSi2(111) | about 7.5 O atoms per nm² | Si-terminated NiSi2(111)", "subject": "The electrical resistance and the adhesion of a join that holds foreign atoms, such as an etch, a precursor or the air leaves, as at the floor of a via in a chip's wiring.", "series": ["Conductors on both sides of about 7.5 O atoms per nm² (what changes is the conductor)", "O between two crystals of Si-terminated NiSi2(111) (what changes is its amount)", "About 7.5 foreign atoms per nm² between two crystals of Si-terminated NiSi2(111) (what changes is their element)"], "method": {"structure": "Plane-wave PAW r²SCAN in our DFT code, at 0 K, with a smooth cutoff centred on 540 eV and no spin–orbit coupling. The slab has 125 atoms and 63 Å², with vacuum beyond it and a dipole correction. Its crystals share one plane lattice, at which each bulk was relaxed along the normal. Each lead's outer planes keep that bulk's spacing, and the upper ones move as one block. The rest was relaxed with 14 k-points in the plane and 0.2 eV of Gaussian smearing, without spin.", "search": "The learned potentials PET-MAD-XS and PET-MAD proposed forms, in 945 relaxations and short anneals. Those varied each crystal's translation and twin, the foreign atoms' places, those of a compound's unlike atoms, and the number of each lead's atoms at its face (by whole formula units), which come from or go to its bulk. 4 of 4 independent searches ended within 0.01 J/m² of PET-MAD's lowest. r²SCAN relaxed 12 forms, and the lowest that kept both leads' crystals whole is given. The faces, their orientation and the repeat were chosen, and the foreign atoms were kept at the join and from forming a gas's molecules, so their loss wasn't tried.", "resistance": "Landauer transmission at zero bias between two semi-infinite perfect crystals, from plane-wave PAW DFT in our DFT code, in r²SCAN, PBEsol and LAK (the meta-GGA of Lebeda, Aschebrock and Kümmel), all on one structure. The junction's potential comes from a slab of 215 atoms, with about 15 Å or more of each crystal, k-points that span 38 Å or more, a Gaussian smearing of 0.1 eV and no search for lower electronic states. Each crystal's potential comes from a bulk run of its own. The plane waves fade out smoothly around 540 eV in r²SCAN, 510 eV in PBEsol and 570 eV in LAK. The conductance per area, G, is averaged over the electrons' energies at 300 K, with the atoms at rest, and is summed over 82 inequivalent k-points in r²SCAN, on a fixed mesh of 16×10. With G₁ and G₂ the perfect crystals' ballistic conductances, the specific resistance is 1/G − (1/G₁ + 1/G₂)/2, a formula that takes the arriving electrons' directions to be randomised. 1 fΩ m² is 10⁻¹⁵ Ω m².", "adhesion": "The work of separation is the least that was found for a cut at the join, with the foreign atoms free to take any place on either face, so a fast crack may need more. The leads' atoms only relax after each such move, though that can rebuild a face. None comes from or goes to the bulk on parting, so the faces keep any vacancies of the join. The potentials relaxed 822 partings, and r²SCAN their best 5. Those came from two independent searches, whose works differed by 0.04 J/m² (2.6%). They tried other places for the foreign atoms only in cuts that ran among them or within about a plane of the nearest, though then from any depth, and only relaxed the other cuts. Each half keeps the stack's plane lattice, and was shaken and relaxed by r²SCAN, with no other search for reconstructions. The energies are single points with 28 k-points and 0.15 eV of smearing, extrapolated to none, each with a search for lower electronic states, which tries other magnetic orders in r²SCAN only. PBEsol and RPBE use r²SCAN's structures, scaled evenly to their own mean volume of the two leads."}, "checks_and_errors": {"resistance": "This method missed its lab check. On sharp joins of 27 pairs of elemental metals, the main method differed from the resistances measured in cold, mostly sputtered multilayers by a factor of 1.8 on average, with 16 too high, and several off by over threefold. A magnet counted by a quarter of the sum of its two spins' resistances. Without the 4 pairs that mix most in those samples the mean factor was 1.6. Where two pairs' measurements differ by over 75%, it ordered them rightly 83% of the time. Through a layer of h-BN it was many orders of magnitude under the one measurement, whose transferred sheet may not have been in clean contact. We found no usable measurement for a conducting liner, a residue or a compound's join. As a second code, SIESTA with TBtrans repeated 88 of our smaller junctions in PBEsol, on the same structures and by the same formula. Of those, 53 had a liner or residue, and 81 were drawn at random. It gave no result on 2 more. It hadn't finished 2 more. Our DFT code's whole resistance differed from SIESTA's by a median 1.9%, and by at most 17%.", "adhesion": "Works of adhesion missed our lab check, on 12 similar pairs, nearly all with Cu. Clean cells at 0 K differed from the measurements, most of which were made hot, by 99% of their size on average (10 too high).", "our_tests_of_these_stacks": "In 12 stacks, longer leads with refined k-points moved the resistance by under 4%, but by 9% through graphene. In eight, denser k-points moved the work by under 1%. The structure is far less sure. Nearly tied forms have differed twofold in resistance. In ten such joins a repeat of 1.6 to 2 times the area, with nearly the same amount, changed the resistance by a median 11% and by up to 33%. It changed the work by a median 11% and by up to 43%, except that the weakest join's doubled. Those changes include any misses of the searches. In 12 drawn at random, a search of twice the effort from another seed ended over 0.01 J/m² lower twice and higher twice, by up to 0.09 J/m² (about 4% of a typical work). ", "limits": "A join with foreign atoms is in the lowest form that was found with the conductors' faces free to rearrange, and not as a process would leave it. Leads of one conductor are aligned or twinned, so their clean join has no ordinary grain boundary and little or no resistance, whereas two conductors' has its own. The repeat is too small for wide islands. Semilocal functionals can make an oxide or a halide conduct too well."}, "layers_in_r²SCAN": {"lower NiSi2": {"crystal": "fluorite", "surface_cells": 5, "principal_strains_in_the_plane_percent": [0.0, 0.0], "strain_along_the_normal_percent": 0.0}, "O": {"atoms": {"O": 5}, "atoms_per_nm2": 8.0, "range_of_their_heights_A": 0.0}, "upper NiSi2": {"crystal": "fluorite", "surface_cells": 5, "principal_strains_in_the_plane_percent": [0.0, 0.0], "strain_along_the_normal_percent": 0.0, "least_angle_between_its_closest_rows_and_those_of_the_crystal_below_deg": 0, "orientation": "the lower lead's, turned by 180° about the normal"}, "the_conductor's_atoms_at_the_join_beyond_two_perfect_faces": 0}, "resistance": {"by_method": {"r²SCAN": {"specific_resistance_fOhm_m2": 17.7, "conductance_per_fOhm_m2": 0.05154, "perfect_crystal's_ballistic_conductance_per_fOhm_m2": 0.571, "percent_of_channels_reflected": 91.0, "change_in_the_resistance_on_every_other_k_point_percent": 5.2}, "PBEsol": {"specific_resistance_fOhm_m2": 16.0, "conductance_per_fOhm_m2": 0.05685, "perfect_crystal's_ballistic_conductance_per_fOhm_m2": 0.613, "percent_of_channels_reflected": 90.7, "program's_estimate_of_the_k_sum's_error_in_the_conductance_percent": 0.9}, "LAK": {"specific_resistance_fOhm_m2": 18.8, "conductance_per_fOhm_m2": 0.04856, "perfect_crystal's_ballistic_conductance_per_fOhm_m2": 0.551, "percent_of_channels_reflected": 91.2, "program's_estimate_of_the_k_sum's_error_in_the_conductance_percent": 0.9}}, "range_across_methods_as_percent_of_their_mean": 16.1, "what_it_adds_to_a_via_of_10_by_10_nm_in_r²SCAN_ohm": 177}, "adhesion": {"the weakest cut": {"work_of_separation_J_m2": {"r²SCAN": 1.47, "PBEsol": 1.41, "RPBE": 1.04}, "O_atoms_on_each_half": {"lower": 0, "upper": 5}, "outer_layers_of_each_relaxed_half_ending_at_its_face": {"lower": "5 Ni / 5 Si / 5 Si / 5 Ni / 4 Si", "upper": "5 Ni + 5 Si (over 0.9 Å) / 4 Si / 5 O + 2 Si (over 0.8 Å)"}, "work_functions_of_the_parted_faces_in_r²SCAN_eV": {"lower half": 4.94, "upper half": 5.53}}}, "other_low_forms": [{"upper_lead's_orientation": "turned by 180° about the normal from the given form's", "r²SCAN_energy_over_the_given_form_J_m2": 0.007, "r²SCAN_specific_resistance_fOhm_m2": 9.74}], "with_copper_for_comparison": {"Cu(111) | about 7.5 O atoms per nm² | Cu(111)": {"specific_resistance_fOhm_m2": {"r²SCAN": 1.27, "PBEsol": 1.19, "LAK": 1.32}, "work_of_separation_J_m2": {"r²SCAN": 1.55, "PBEsol": 1.49, "RPBE": 0.67}}}, "bonds_and_charges_in_r²SCAN": {"O": {"its_atoms": {"O": {"atoms": 5, "mean_bader_charge_e": -1.7}}, "their_neighbours": {"O-O": {"shortest_A": 3.81}, "O-Si": {"shortest_A": 1.64, "within_2.12_A": {"for_each_atom": 2.0, "mean_A": 1.64}}, "O-Ni": {"shortest_A": 3.36}}, "the_leads'_atoms_that_it_touches_beyond_that_range": {"Si": {"atoms": 10, "mean_bader_charge_e": 1.15}}}, "the leads' deeper relaxed planes": {"lower NiSi2": {"Si": {"atoms": 15, "mean_bader_charge_e": 0.56}, "Ni": {"atoms": 5, "mean_bader_charge_e": -1.0}}, "upper NiSi2": {"Si": {"atoms": 15, "mean_bader_charge_e": 0.57}, "Ni": {"atoms": 5, "mean_bader_charge_e": -1.0}}}, "net_bader_charge_e_per_nm2": {"O": -13.5}}, "notes": ["From the bottom up, the repeat's layers of atoms around the O are 5 Si / 5 Ni / 5 Si / 5 O / 5 Si / 5 Ni / 5 Si, with 0.5, 0.9, 1.6, 1.6, 0.9 and 0.5 Å between their mean heights. One plane there is crossed by no bond of under 2.68 Å between the leads' atoms.", "On parting, 2 Si of the leads moved by over 1 Å (up to 2.7), and the work includes whatever that rebuilding gains."], "structure": {"about": "The relaxed slab. Its first 30 atoms and its next 30 are perfect crystal, which the lower and the upper lead continue.", "cell_A": [[6.5966, 0.0, 0.0], [-3.2983, 9.5214, 0.0], [0.0, 0.0, 39.0]], "atoms_A": [["Si", 2.199, 7.617, 11.164], ["Si", 5.497, 1.904, 11.164], ["Si", -1.099, 5.713, 11.164], ["Si", 2.199, 0.0, 11.164], ["Si", 2.199, 3.809, 11.164], ["Ni", 1.099, 5.713, 10.387], ["Ni", 4.398, 0.0, 10.387], ["Ni", 4.398, 3.809, 10.387], ["Ni", -2.199, 7.617, 10.387], ["Ni", 1.099, 1.904, 10.387], ["Si", 3.298, 5.713, 9.61], ["Si", 0.0, 0.0, 9.61], ["Si", 0.0, 3.809, 9.61], ["Si", 0.0, 7.617, 9.61], ["Si", 3.298, 1.904, 9.61], ["Si", 4.398, 0.0, 8.055], ["Si", 4.398, 3.809, 8.055], ["Si", -2.199, 7.617, 8.055], ["Si", 1.099, 1.904, 8.055], ["Si", 1.099, 5.713, 8.055], ["Ni", 0.0, 7.617, 7.277], ["Ni", 3.298, 1.904, 7.277], ["Ni", 3.298, 5.713, 7.277], ["Ni", 0.0, 0.0, 7.277], ["Ni", 0.0, 3.809, 7.277], ["Si", 2.199, 7.617, 6.5], ["Si", 5.497, 1.904, 6.5], ["Si", -1.099, 5.713, 6.5], ["Si", 2.199, 0.0, 6.5], ["Si", 2.199, 3.809, 6.5], ["Si", -1.098, 5.714, 26.884], ["Si", 5.498, 1.905, 26.884], ["Si", 2.2, 7.618, 26.884], ["Si", 2.2, 3.81, 26.884], ["Si", 2.2, 0.001, 26.884], ["Ni", 1.101, 5.714, 27.661], ["Ni", 1.101, 1.905, 27.661], ["Ni", -2.198, 7.618, 27.661], ["Ni", 4.399, 3.81, 27.661], ["Ni", 4.399, 0.001, 27.661], ["Si", 0.001, 3.81, 28.439], ["Si", 0.001, 0.001, 28.439], ["Si", 3.3, 5.714, 28.439], ["Si", 3.3, 1.905, 28.439], ["Si", 0.001, 7.618, 28.439], ["Si", -2.198, 7.618, 29.994], ["Si", 4.399, 3.81, 29.994], ["Si", 4.399, 0.001, 29.994], ["Si", 1.101, 5.714, 29.994], ["Si", 1.101, 1.905, 29.994], ["Ni", 0.001, 7.618, 30.771], ["Ni", 0.001, 3.81, 30.771], ["Ni", 0.001, 0.001, 30.771], ["Ni", 3.3, 5.714, 30.771], ["Ni", 3.3, 1.905, 30.771], ["Si", -1.098, 5.714, 31.548], ["Si", 5.498, 1.905, 31.548], ["Si", 2.2, 7.618, 31.548], ["Si", 2.2, 3.81, 31.548], ["Si", 2.2, 0.001, 31.548], ["Si", 4.41, 3.809, 17.389], ["Si", -2.186, 7.618, 17.389], ["Si", 1.112, 1.905, 17.389], ["Si", 1.112, 5.713, 17.389], ["Si", 4.41, 0.001, 17.389], ["Ni", 3.312, 1.905, 16.478], ["Ni", 3.312, 5.714, 16.478], ["Ni", 0.013, 0.001, 16.478], ["Ni", 0.013, 3.809, 16.478], ["Ni", 0.013, 7.618, 16.478], ["Si", 5.511, 1.905, 15.94], ["Si", -1.086, 5.714, 15.94], ["Si", 2.212, 0.001, 15.94], ["Si", 2.212, 3.809, 15.94], ["Si", 2.212, 7.618, 15.94], ["Si", 3.306, 5.712, 14.258], ["Si", 0.007, -0.001, 14.258], ["Si", 0.007, 3.807, 14.258], ["Si", 0.007, 7.616, 14.258], ["Si", 3.306, 1.903, 14.258], ["Ni", 2.204, 3.808, 13.454], ["Ni", 2.204, 7.616, 13.454], ["Ni", 5.503, 1.904, 13.454], ["Ni", -1.094, 5.712, 13.454], ["Ni", 2.204, -0.001, 13.454], ["Si", 4.403, 3.808, 12.746], ["Si", -2.194, 7.617, 12.746], ["Si", 1.104, 1.904, 12.746], ["Si", 1.104, 5.713, 12.746], ["Si", 4.403, 0.0, 12.746], ["Si", 1.112, 1.905, 20.659], ["Si", -2.186, 7.618, 20.659], ["Si", 4.411, 3.809, 20.659], ["Si", 4.411, 0.001, 20.659], ["Si", 1.112, 5.714, 20.659], ["Ni", 3.312, 1.905, 21.57], ["Ni", 0.013, 7.618, 21.57], ["Ni", 0.013, 3.809, 21.57], ["Ni", 0.013, 0.001, 21.57], ["Ni", 3.312, 5.714, 21.57], ["Si", 2.213, 0.001, 22.108], ["Si", -1.086, 5.714, 22.108], ["Si", 5.511, 1.905, 22.108], ["Si", 2.213, 7.618, 22.108], ["Si", 2.213, 3.81, 22.108], ["Si", 0.008, 3.808, 23.791], ["Si", 0.008, 0.0, 23.791], ["Si", 3.307, 5.713, 23.791], ["Si", 3.307, 1.904, 23.791], ["Si", 0.008, 7.617, 23.791], ["Ni", 2.205, 3.809, 24.594], ["Ni", 2.205, 0.0, 24.594], ["Ni", -1.093, 5.713, 24.594], ["Ni", 5.504, 1.904, 24.594], ["Ni", 2.205, 7.617, 24.594], ["Si", 1.105, 1.905, 25.303], ["Si", -2.193, 7.618, 25.303], ["Si", 4.404, 3.809, 25.303], ["Si", 4.404, 0.001, 25.303], ["Si", 1.105, 5.713, 25.303], ["O", 4.409, 3.81, 19.024], ["O", -2.188, 7.619, 19.024], ["O", 4.409, 0.002, 19.024], ["O", 1.111, 1.906, 19.024], ["O", 1.111, 5.714, 19.024]]}, "run_times": ["r²SCAN relaxation of a bulk crystal, in our DFT code (3 atoms): 13 s on 16 vCPUs (Intel Xeon).", "r²SCAN relaxation of the bulk crystals on their common plane lattice, in our DFT code (3 atoms): 7 s on 16 vCPUs (Intel Xeon 6975P-C).", "search for the stack's forms with the learned potentials PET-MAD-XS and PET-MAD, 4 runs (125 atoms): 1,465 to 3,028 s each on 16 vCPUs (AMD EPYC, Intel Xeon).", "r²SCAN relaxation of the stack, in our DFT code, 12 runs (125 atoms): 459 to 1,014 s each on 16 vCPUs (AMD EPYC 9755, Intel Xeon, Intel Xeon 6975P-C, Intel Xeon Platinum 8375C).", "r²SCAN single point, in our DFT code, 2 runs (125 atoms): 51 to 61 s each on one H100.", "search for the weakest cut with the learned potentials PET-MAD-XS and PET-MAD, 2 runs (125 atoms): 358 to 528 s each on 16 vCPUs (AMD EPYC, Intel Xeon).", "r²SCAN relaxation of one of the parted halves, in our DFT code, 10 runs (58 to 67 atoms): 60 to 209 s each on 16 vCPUs (AMD EPYC, Intel Xeon, Intel Xeon 6975P-C, Intel Xeon Platinum 8488C).", "r²SCAN single point, in our DFT code, 2 runs (59 to 66 atoms): 901 to 1,319 s each on 16 vCPUs (AMD EPYC 9755).", "PBEsol relaxation of a bulk crystal, in our DFT code (3 atoms): 5 s on 16 vCPUs (Intel Xeon 6975P-C).", "PBEsol single point, in our DFT code, 2 runs (59 to 66 atoms): 651 to 674 s each on 16 vCPUs (Intel Xeon).", "RPBE relaxation of a bulk crystal, in our DFT code (3 atoms): 7 s on 16 vCPUs (Intel Xeon).", "RPBE single point, in our DFT code, 2 runs (59 to 66 atoms): 375 to 409 s each on 16 vCPUs (Intel Xeon).", "PBEsol single point, in our DFT code (125 atoms): 654 s on 32 vCPUs (Intel Xeon).", "RPBE single point, in our DFT code (125 atoms): 35 s on one H100.", "r²SCAN transmission in our DFT code, 2 runs (215 atoms): 110 to 112 s each on one H100.", "PBEsol transmission in our DFT code, 2 runs (215 atoms): 88 to 860 s each on one H100.", "LAK transmission in our DFT code, 2 runs (215 atoms): 118 to 1,244 s each on one H100."]}